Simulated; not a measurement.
{"formula": "Ba2InF8", "space_group": "C2/m", "property": "refractive index and optical absorption", "method": {"name": "r²SCAN by independent particles, moved to HSE06's gap, without excitons, local fields, phonons or spin–orbit coupling", "program": "dft", "known_error": "We have no test on magnets, and in our tests on 54 other crystals with direct gaps over 1.2 eV, it missed the refractive index measured below the gap by 3% on average."}, "notes": ["Spin–orbit coupling, which is left out, may change the gap and this spectrum.", "The onsets share the error of HSE06's gap. We have no test on such magnets, and in our tests on 44 magnetic insulators of 3d metals HSE06 missed the measured gap by 0.7 eV on average.", "Coordinates of k are in the reciprocal axes of the conventional cell.", "The remaining notes are on the crystal's structure and ground state.", "Where the moments lie on non-metals, the gap in r²SCAN can be far narrower than a hybrid functional's.", "r²SCAN can choose the wrong magnetic order, or give one to a crystal that really has none."], "caution": "Some of these results are doubtful; see the notes after them.", "structure": {"cell": {"a": 14.996, "b": 4.425, "c": 5.378, "beta": 110.53}, "sites": [["Ba", "4i", 0.3234, 0, 0.3125], ["In", "2a", 0, 0, 0], ["F", "4i", 0.0862, 0, 0.3895], ["F", "4i", 0.1253, 0, 0.9263], ["F", "4i", 0.2803, 0, 0.7496], ["F", "4i", 0.4959, 0, 0.1762]], "relaxed_in": "r²SCAN", "starting_structure": "a calculated one from the Alexandria database"}, "values": {"refractive_index_at_long_wavelengths": 1.65, "electronic_permittivity": 2.71, "refractive_index_at_589_nm": 2.0, "refractive_index_at_589_nm_by_polarisation": {"along b": 1.68, "at 42° from c": 1.96, "at 21° from a": 2.33}, "birefringence_at_long_wavelengths": 0.124, "birefringence_at_589_nm": 0.647, "abbe_number": null, "onset_of_direct_absorption_at_1_per_μm_eV": 1.93, "onset_above_band_gap_eV": 0.05, "onset_of_direct_absorption_at_10_per_μm_eV": 2.12, "direct_absorption_at_589_nm_per_μm": 8.3, "efficiency_of_an_ideal_solar_cell_0.5_μm_thick_by_direct_absorption_percent": 22.5}, "ground_state": {"method": "r²SCAN", "program": "dft", "energy_above_hull_meV_per_atom": 98, "magnetic_order": "ferromagnetic", "kind_of_order_is_decided_in_this_method": false}, "notes_on_the_results": {"notes": ["Every transition is moved up by 1.65 eV, which makes the least direct gap 1.93 eV, as in HSE06. The band gap in HSE06 is 1.89 eV, and without phonons nothing is absorbed between the two.", "The transition across r²SCAN's least direct gap, at a point near k = (0.44, 0, −0.47), is forbidden or nearly so: its Kane energy 2|p|²/m is under 0.01 eV. No transition at that point up to 3.0 eV higher has a mean Kane energy of 1 eV.", "The polarisations' onsets lie close together: their spread, from where one reaches 1 per μm to where all do, is 0.06 eV.", "Up to 9 eV, the mean ε₂, smoothed by 0.1 eV, has peaks of 1.5 at 2.2 eV, 0.52 at 3.0 eV and 1.4 at 5.6 eV.", "Light of 589 nm lies above the direct gap, so the index there is the real part of a complex one, which we haven't tested and which can change fast with the wavelength. The mean index doesn't rise from 656 nm to 486, where it is 1.87 and 1.29, so it has no Abbe number.", "Sunlight (AM1.5G) offers 17.3 mA/cm² above the band gap of 1.89 eV, of which a film 500 nm thick on a mirror, with no reflection at its front, absorbs 15.4. With only the radiative loss of a perfect absorber with that gap, a film's efficiency would be 22.5%. That is as uncertain as the absorption near the edge.", "The shift exceeds the gap that it corrects, so the strength of the absorption near the edge is uncertain. Where that absorption is strong, the index is uncertain too, even at long wavelengths. In a magnet one shift for all transitions is crude, and those within an ion's own shell, which colour many such crystals, are missing.", "The remaining notes are on the crystal's structure and ground state.", "The magnetic order is undecided, since the lowest states are too close to rank with confidence.", "The gap depends on the order: in r²SCAN and on the same k-points, another state, with opposed spins and no net moment, has a gap that is 0.13 eV wider."]}, "run_times": {"this_property": ["HSE06 single point with band energies (11 atoms, 48 k-points, bands at 8 k-points, spin-polarised): 28 s on 16 vCPUs (AMD EPYC).", "r²SCAN single point with independent-particle optics (11 atoms, 240 k-points, 120-point k-mesh for the optics, 91 bands, k·p interpolation between the k-points, spin-polarised): 30 s on 16 vCPUs (Intel Xeon).", "r²SCAN single point with independent-particle optics (11 atoms, 240 k-points, 1 k-point for the optics, 24 empty bands, spin-polarised): 28 s on 16 vCPUs (AMD EPYC).", "Together these used 23 vCPU-minutes."]}}